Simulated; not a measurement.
{"material": "amorphous SiO₂/largely crystalline HfO₂ with an oxide layer of 75% Ti and 25% Ge", "family": "dipole layers between amorphous silica and largely crystalline hafnia", "design": {"dopant": "Ti", "codopant": "Ge", "share": 25}, "added_cations_1e14_per_cm2": {"Ge": 1.81, "Ti": 5.44}, "method": "Learned potentials made this structure. NEP89 quenched the two films, and PET-MAD relaxed them, and then, with every mass set to 25 u, melted the middle of the stack at 5000 K, held it at 3200 K for 4.5 ps, cooled it to 1400 K in 9 ps and then to 100 K, and relaxed it. r²SCAN at 500 eV (PAW, Γ point, dipole correction) then relaxed it for up to 12 steps, towards 0.12 eV/Å. Atoms tagged 0 stayed where the potentials put them, and those tagged 2 moved as one body. The undoped stacks' and crystalline oxides' values were calculated beforehand in the DFT code, with the same PAW files. A threshold shift is the vacuum step of a blank, which is the same stack with a layer of HfO₂, less this stack's.", "check_against_measurements": "This method missed its check: for six elements, differences between mean shifts were 0.32 V off, where 0.25 was allowed and predicting no change gives 0.44. That supports a large change's direction, and not its size. The other quantities are unchecked. No measured shift was compared for Ge. Measured with Ti alone, in other stacks: about +0.25 V for 1 nm of its oxide (Maeng et al., Applied Physics Letters 96, 082905, 2010).", "limits": "There is no silicon channel, gate metal or fixed charge, and the layer was put at the interface by hand. The potentials have no explicit long-range electrostatics. PET-MAD's energies favour large dipoles more than r²SCAN's do, so it probably exaggerates differences between layers. The slab's free faces can set its gap. The melt's height is fixed by an assumed volume for each oxide, which the added thickness mostly repeats.", "note": "This is one small glass. Its step scatters from glass to glass by 0.6 to 1.2 V, depending on the layer, so only the mean of many is a prediction. A state's shares are as the DFT code divides it among the atoms, and another division would give other shares.", "zero_of_the_shifts": "The blank only adds HfO₂ to HfO₂, which should shift nothing, yet its vacuum step lies 0.26 ± 0.05 V from that of the stack with no layer, for an unknown cause. So the zero of these shifts is unsure by about that much, and those from the blank were mostly more negative than the measured ones. This layer's mean shift is negative from the blank and positive from the stack with no layer, so the calculation doesn't show which way it moves a threshold.", "threshold_shift_of_all_cells_V": {"mean": -0.078, "standard_error": 0.054, "cells": 124, "mean_from_the_stack_with_no_layer": 0.187}, "r2SCAN": {"vacuum_step_hafnia_less_silica_eV": -0.284, "slab_gap_eV": 2.284, "highest_filled_state_shares": {"Si": 0.0, "O": 0.95, "Hf": 0.05, "Ti": 0.0, "Ge": 0.0}, "lowest_empty_state_shares": {"Si": 0.01, "O": 0.2, "Hf": 0.01, "Ti": 0.78, "Ge": 0.0}, "threshold_shift_V": -0.957, "largest_force_left_eV_per_angstrom": 0.106, "dopants": {"Ge": {"effective_coordination_number": 3.99, "oxygen_bond_angstrom": 1.753, "share_of_its_oxygens_on_Si": 0.29, "share_of_its_oxygens_on_Hf": 0.29}, "Ti": {"effective_coordination_number": 4.3, "oxygen_bond_angstrom": 1.866, "share_of_its_oxygens_on_Si": 0.38, "share_of_its_oxygens_on_Hf": 0.54}}, "Si_O_Si_bridges": 39, "oxygens_on_one_Si": 18, "O_O_bonds": 0}, "structure_from_the_learned_potentials": {"cell_angstrom": [10.5, 10.5, 29.0], "elements": "Si Si O O O O Si Si O Si Si Si O O Si O O O O O Si Si Si O Si Si O O Si Si O Si O O O O O Si Si O O O O O O O O O O O Si O Si O O O Si O O O Si O O O O O O O O Si Si O O O O O Hf Hf Hf O O O Hf O O O O O Hf O Hf O Hf O O O O Hf O O Hf O Hf Hf Hf O O Hf Hf O Hf O O O O O Hf O O O O O Hf Hf Hf O Hf O Hf O O O O O O Hf O O O O O Hf O Hf O O O O Ti O Ge Ge O O O Ti O O Ti Ti Ti O O O Ti O O O", "tags": "111011101000100000101010100111110001000011100110010010100101111001100101112111111212122221212121122212221112112222121112212121122211112222221121111111111111111111111111", "positions_angstrom": [[9.728, 0.608, 14.521], [8.302, 0.957, 9.248], [3.457, 1.969, 12.353], [2.651, 1.291, 7.219], [2.332, 4.042, 13.607], [8.088, 9.224, 12.224], [3.331, 0.351, 12.335], [8.625, 1.405, 6.11], [2.72, 10.123, 11.014], [2.862, 2.906, 7.15], [1.826, 6.92, 8.502], [10.411, 3.842, 6.06], [8.258, 6.56, 12.362], [6.499, 3.457, 7.383], [7.624, 4.631, 7.427], [4.256, 3.054, 6.228], [7.015, 5.874, 6.603], [8.949, 10.359, 5.687], [0.162, 8.162, 17.188], [7.37, 8.236, 5.561], [9.413, 10.051, 11.801], [3.783, 0.12, 7.257], [2.946, 3.534, 12.206], [3.461, 9.398, 6.226], [7.426, 7.804, 11.761], [7.291, 8.768, 8.768], [8.755, 1.414, 7.753], [8.903, 2.703, 19.887], [1.733, 4.073, 9.518], [9.014, 3.946, 9.775], [8.18, 3.617, 16.636], [9.034, 5.171, 12.701], [2.096, 7.242, 5.356], [6.136, 8.044, 7.878], [7.091, 1.838, 5.624], [8.75, 1.277, 17.936], [9.135, 4.276, 6.973], [0.604, 6.722, 5.844], [6.324, 7.329, 6.414], [3.176, 3.6, 8.608], [1.874, 3.43, 10.982], [9.671, 0.708, 12.903], [8.276, 2.469, 9.907], [7.843, 4.937, 8.991], [9.776, 2.42, 5.478], [7.424, 7.905, 10.134], [1.638, 8.364, 9.247], [1.421, 3.504, 6.643], [3.222, 7.095, 7.679], [0.116, 3.843, 9.164], [3.409, 7.758, 6.201], [8.639, 8.682, 7.808], [10.012, 8.232, 15.697], [4.869, 7.239, 5.692], [4.751, 10.199, 12.778], [10.0, 7.893, 5.579], [8.78, 8.806, 6.16], [0.166, 9.027, 12.032], [7.026, 10.352, 9.015], [4.297, 7.547, 17.331], [1.999, 2.129, 18.918], [8.259, 4.034, 13.566], [9.295, 4.516, 11.245], [5.224, 0.85, 7.032], [3.758, 9.966, 8.718], [2.003, 5.703, 9.576], [3.883, 7.799, 10.347], [0.204, 5.249, 5.223], [0.657, 6.54, 7.461], [3.017, 9.072, 9.81], [5.748, 2.313, 6.511], [9.294, 0.133, 10.281], [3.232, 1.209, 19.279], [0.328, 3.78, 15.505], [7.791, 2.603, 23.772], [4.772, 0.457, 15.612], [2.405, 7.939, 16.623], [7.295, 2.624, 18.469], [4.079, 7.573, 19.535], [6.008, 6.791, 19.818], [1.595, 6.867, 11.894], [2.541, 6.108, 23.765], [7.468, 8.225, 19.139], [10.233, 2.606, 23.714], [9.109, 9.432, 19.391], [7.793, 6.102, 23.767], [2.535, 9.607, 23.769], [10.187, 7.859, 21.758], [8.938, 7.855, 23.344], [6.197, 8.287, 15.146], [6.351, 9.603, 22.244], [0.925, 7.922, 14.774], [8.939, 0.852, 23.346], [10.49, 4.309, 18.166], [7.464, 4.35, 21.955], [3.922, 5.606, 18.995], [6.463, 9.669, 20.2], [3.685, 0.854, 23.344], [4.937, 0.853, 21.76], [7.466, 0.851, 21.958], [2.652, 0.468, 15.423], [4.938, 7.852, 21.758], [3.685, 7.856, 23.341], [3.687, 4.355, 23.346], [9.962, 0.866, 19.603], [2.13, 7.508, 18.689], [8.875, 7.104, 15.522], [1.102, 6.108, 22.238], [5.212, 9.387, 16.844], [0.789, 1.441, 18.014], [6.351, 6.102, 22.243], [7.465, 7.854, 21.956], [4.937, 4.354, 21.761], [10.188, 0.854, 21.759], [0.948, 9.733, 20.136], [10.234, 6.107, 23.712], [1.883, 5.257, 18.35], [4.456, 9.401, 18.808], [7.049, 9.07, 17.436], [2.215, 7.859, 21.95], [2.216, 0.858, 21.953], [1.023, 2.403, 20.19], [6.35, 2.6, 22.244], [9.952, 2.407, 16.652], [1.099, 9.608, 22.239], [6.18, 2.322, 20.109], [5.057, 0.684, 19.675], [10.229, 9.608, 23.714], [1.102, 2.607, 22.241], [2.54, 2.607, 23.77], [6.597, 5.498, 15.007], [2.327, 9.899, 16.975], [8.952, 6.786, 19.418], [5.809, 1.148, 17.781], [4.976, 9.603, 23.712], [8.938, 4.352, 23.342], [4.982, 2.603, 23.718], [4.984, 6.107, 23.718], [7.786, 9.604, 23.777], [2.216, 4.356, 21.955], [0.799, 5.954, 20.058], [9.428, 4.718, 19.773], [10.188, 4.353, 21.756], [0.148, 8.024, 19.44], [3.203, 2.324, 15.945], [3.692, 8.797, 15.192], [5.955, 7.692, 12.422], [10.396, 5.54, 13.508], [5.854, 5.324, 18.441], [6.89, 6.54, 17.473], [7.37, 3.892, 15.067], [7.151, 6.936, 15.786], [0.626, 1.067, 15.26], [5.984, 2.843, 14.937], [2.581, 3.464, 18.274], [3.332, 6.542, 11.556], [3.446, 7.677, 13.054], [8.736, 1.658, 15.186], [1.182, 4.979, 14.686], [1.503, 8.342, 12.994], [4.956, 8.617, 13.68], [7.383, 4.596, 19.178], [9.451, 9.585, 15.041], [2.24, 10.287, 13.447], [4.956, 2.249, 16.305], [1.909, 5.873, 16.358], [3.919, 4.78, 11.738], [5.587, 3.729, 17.525]]}, "structure_after_r2SCAN": {"cell_angstrom": [10.5, 10.5, 29.0], "elements": "Si Si O O O O Si Si O Si Si Si O O Si O O O O O Si Si Si O Si Si O O Si Si O Si O O O O O Si Si O O O O O O O O O O O Si O Si O O O Si O O O Si O O O O O O O O Si Si O O O O O Hf Hf Hf O O O Hf O O O O O Hf O Hf O Hf O O O O Hf O O Hf O Hf Hf Hf O O Hf Hf O Hf O O O O O Hf O O O O O Hf Hf Hf O Hf O Hf O O O O O O Hf O O O O O Hf O Hf O O O O Ti O Ge Ge O O O Ti O O Ti Ti Ti O O O Ti O O O", "tags": "111011101000100000101010100111110001000011100110010010100101111001100101112111111212122221212121122212221112112222121112212121122211112222221121111111111111111111111111", "positions_angstrom": [[9.532, 0.837, 14.462], [8.28, 0.984, 9.243], [3.404, 2.069, 12.377], [2.651, 1.291, 7.219], [2.204, 4.148, 13.59], [7.99, 9.362, 12.184], [3.244, 0.456, 12.297], [8.625, 1.405, 6.11], [2.65, 10.212, 10.97], [2.862, 2.906, 7.15], [1.826, 6.92, 8.502], [10.411, 3.842, 6.06], [8.235, 6.713, 12.338], [6.499, 3.457, 7.383], [7.624, 4.631, 7.427], [4.256, 3.054, 6.228], [7.015, 5.874, 6.603], [8.949, 10.359, 5.687], [-0.038, 8.462, 17.136], [7.37, 8.236, 5.561], [9.333, 10.168, 11.788], [3.783, 0.12, 7.257], [2.874, 3.625, 12.225], [3.461, 9.398, 6.226], [7.344, 7.922, 11.768], [7.291, 8.768, 8.768], [8.755, 1.414, 7.753], [8.627, 3.048, 19.838], [1.715, 4.088, 9.515], [8.997, 3.974, 9.804], [7.948, 3.892, 16.559], [8.983, 5.322, 12.686], [2.096, 7.242, 5.356], [6.136, 8.044, 7.878], [7.091, 1.838, 5.624], [8.476, 1.592, 17.905], [9.135, 4.276, 6.973], [0.604, 6.722, 5.844], [6.324, 7.329, 6.414], [3.176, 3.6, 8.608], [1.838, 3.459, 10.978], [9.54, 0.877, 12.839], [8.248, 2.496, 9.902], [7.843, 4.937, 8.991], [9.776, 2.42, 5.478], [7.39, 7.934, 10.138], [1.626, 8.38, 9.217], [1.421, 3.504, 6.643], [3.222, 7.095, 7.679], [0.093, 3.859, 9.174], [3.409, 7.758, 6.201], [8.639, 8.682, 7.808], [9.826, 8.483, 15.644], [4.869, 7.239, 5.692], [4.656, 10.293, 12.727], [10.0, 7.893, 5.579], [8.78, 8.806, 6.16], [0.084, 9.153, 12.022], [7.026, 10.352, 9.015], [4.11, 7.865, 17.312], [1.723, 2.454, 18.87], [8.144, 4.258, 13.57], [9.254, 4.592, 11.259], [5.224, 0.85, 7.032], [3.758, 9.966, 8.718], [1.989, 5.713, 9.574], [3.851, 7.869, 10.39], [0.204, 5.249, 5.223], [0.657, 6.54, 7.461], [2.976, 9.112, 9.813], [5.748, 2.313, 6.511], [9.294, 0.181, 10.246], [2.94, 1.52, 19.242], [0.17, 4.008, 15.498], [7.496, 2.971, 23.719], [4.559, 0.764, 15.538], [2.226, 8.218, 16.583], [7.028, 2.962, 18.435], [3.829, 7.911, 19.513], [5.748, 7.128, 19.772], [1.54, 7.016, 11.837], [2.246, 6.476, 23.712], [7.222, 8.573, 19.152], [9.938, 2.974, 23.662], [8.862, 9.766, 19.344], [7.498, 6.47, 23.714], [2.24, 9.975, 23.716], [9.892, 8.226, 21.705], [8.643, 8.223, 23.292], [6.06, 8.573, 15.134], [6.056, 9.971, 22.191], [0.744, 8.185, 14.733], [8.644, 1.22, 23.294], [10.235, 4.649, 18.122], [7.169, 4.717, 21.902], [3.671, 5.937, 18.951], [6.189, 10.036, 20.152], [3.39, 1.222, 23.292], [4.642, 1.221, 21.707], [7.171, 1.218, 21.906], [2.457, 0.757, 15.337], [4.643, 8.22, 21.705], [3.39, 8.224, 23.289], [3.392, 4.723, 23.293], [9.69, 1.204, 19.565], [1.903, 7.824, 18.633], [8.708, 7.332, 15.483], [0.806, 6.476, 22.186], [5.002, 9.711, 16.823], [0.528, 1.749, 17.961], [6.056, 6.47, 22.19], [7.17, 8.222, 21.904], [4.642, 4.721, 21.709], [9.894, 1.222, 21.706], [0.69, 10.076, 20.078], [9.939, 6.475, 23.659], [1.622, 5.569, 18.315], [4.18, 9.733, 18.773], [6.814, 9.383, 17.438], [1.92, 8.226, 21.897], [1.921, 1.225, 21.9], [0.747, 2.759, 20.129], [6.055, 2.968, 22.192], [9.681, 2.651, 16.585], [0.804, 9.975, 22.186], [5.895, 2.676, 20.048], [4.772, 1.035, 19.631], [9.934, 9.975, 23.661], [0.807, 2.974, 22.188], [2.245, 2.975, 23.717], [6.407, 5.796, 14.912], [2.154, 10.191, 16.883], [8.7, 7.129, 19.382], [5.539, 1.473, 17.732], [4.681, 9.971, 23.659], [8.643, 4.719, 23.289], [4.687, 2.971, 23.665], [4.689, 6.475, 23.665], [7.492, 9.971, 23.724], [1.921, 4.724, 21.902], [0.54, 6.303, 20.006], [9.16, 5.062, 19.72], [9.893, 4.72, 21.703], [-0.091, 8.364, 19.39], [2.969, 2.613, 15.903], [3.551, 9.034, 15.144], [5.879, 7.808, 12.434], [10.349, 5.72, 13.478], [5.579, 5.649, 18.389], [6.652, 6.828, 17.414], [7.142, 4.179, 15.0], [6.982, 7.195, 15.75], [0.425, 1.31, 15.188], [5.746, 3.152, 14.852], [2.322, 3.782, 18.229], [3.282, 6.628, 11.608], [3.344, 7.717, 13.125], [8.52, 1.884, 15.102], [1.099, 5.144, 14.687], [1.413, 8.471, 12.982], [4.83, 8.748, 13.684], [7.123, 4.935, 19.111], [9.237, 9.822, 14.991], [2.124, 10.435, 13.386], [4.724, 2.55, 16.24], [1.742, 6.146, 16.304], [3.854, 4.857, 11.769], [5.336, 4.058, 17.453]]}, "run_times": ["melt and quench of 2 cells with the learned potential PET-MAD, 64 runs (168 atoms): 2,078 to 5,121 s each on 4 vCPUs (AMD EPYC, Intel Xeon).", "r²SCAN relaxation, 128 runs (168 atoms): 101 to 669 s each on 16 vCPUs (AMD EPYC, Intel Xeon).", "HSE06 single point, 4 runs (168 atoms): 376 to 597 s each on 16 vCPUs (AMD EPYC)."]}